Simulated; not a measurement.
{"formula": "PdVTe6", "space_group": "P-1", "property": "electric field gradients and quadrupole couplings", "method": {"name": "r²SCAN+rVV10", "program": "our DFT code", "known_error": "In our tests on 74 crystals, none a known magnet or with a U, 83 quadrupole couplings lay typically 10% from the measured ones, but small ones can be far off, and in four salts with nearly degenerate d orbitals Fe's Mössbauer splittings were mostly 1.6 to 3 times too large."}, "notes": ["The gradients are for atoms at rest. Vzz is the tensor's principal value of largest size. A coupling is the size of eQVzz/h, for the isotope's tabulated quadrupole moment Q (Stone, IAEA, INDC(NDS)-0833, 2021). A site's number counts its element's sites in the structure's order.", "Spin–orbit coupling is left out, which can move the gradients at and beside Te. In our tests it moved some heavy elements' by next to nothing, and Bi's in Bi₂Se₃ by over half.", "The gradient at Pd is what is left of large parts that cancel. In our repeats of gradients over 0.3 × 10²¹ V/m² that passed our other checks, our DFT code's and VASP's sizes differed by over a quarter at 3 of 36 sites of Pd and 12 of 55 of Pt.", "The gradients are those of the magnetic state, whose order, uneven filling of the orbitals or slight distortion can give a site a gradient or an asymmetry that the structure's symmetry forbids. Where it makes a site's atoms differ, the largest is given. An NQR line leaves out the hyperfine field of that order, which would split it.", "The remaining notes are on the crystal's structure and ground state.", "r²SCAN+rVV10 can give a metal moments that are too large, or that the real one lacks, and can choose the wrong order."], "caution": "Some of these results are doubtful; see the notes after them.", "values": {"sites": {"Pd": {"Vzz_1e21_V_per_m2": 1.9, "asymmetry": 0.29, "isotope": "105Pd", "quadrupole_coupling_size_MHz": 30.4, "highest_NQR_line_MHz": 8.97}, "V": {"Vzz_1e21_V_per_m2": -2.32, "asymmetry": 0.98, "isotope": "51V", "quadrupole_coupling_size_MHz": 2.92, "highest_NQR_line_MHz": 0.56}, "Te1": {"Vzz_1e21_V_per_m2": 43.9, "asymmetry": 0.94}, "Te2": {"Vzz_1e21_V_per_m2": -46.6, "asymmetry": 0.97}, "Te3": {"Vzz_1e21_V_per_m2": -43.9, "asymmetry": 0.68}}}, "structure": {"cell": {"a": 6.581, "b": 6.55, "c": 6.674, "alpha": 66.4, "beta": 60.7, "gamma": 62.72}, "sites": [["Pd", "1a", 0, 0, 0], ["V", "1h", 0.5, 0.5, 0.5], ["Te", "2i", 0.0839, 0.7946, 0.4108], ["Te", "2i", 0.2124, 0.3108, 0.9267], ["Te", "2i", 0.4682, 0.7896, 0.7056]], "relaxed_in": "r²SCAN+rVV10", "starting_structure": "a calculated one from the Alexandria database"}, "ground_state": {"method": "r²SCAN+rVV10", "program": "our DFT code", "energy_above_hull_meV_per_atom": 120, "magnetic_order": "antiferromagnetic"}, "notes_on_the_results": {"notes": ["By Löwdin's projections, V's d orbitals hold 3.95 electrons, and dxy + dx²−y² − (dxz + dyz)/2 − dz² is −0.06, with z along the axis of Vzz. These counts move charge from anions to cations, so they compare only between sites with like neighbours, and to about 0.03 electron. A positive imbalance makes Vzz more positive, but uneven p orbitals, which aren't counted, often outweigh it.", "At Pd, Te1, Te2 and Te3, a coarser mesh of k-points may change the gradient by up to a quarter, or by 0.04 × 10²¹ V/m² where it is small.", "Where the asymmetry is near 1, Vzz's sign and axis say little."]}, "run_times": {"this_property": ["Our DFT code, r²SCAN+rVV10 single point with electric field gradients, 2 runs (16 atoms, spin-polarised): 82 s (224 k-points) and 4.3 min (500 k-points) on 16 vCPUs.", "Our DFT code, r²SCAN+rVV10 single point (16 atoms, 224 k-points, spin-polarised): 3.7 min on 16 vCPUs (Intel Xeon).", "Together these used 2.5 vCPU-hours."]}}